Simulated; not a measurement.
{"material": "amorphous Co₇₄B₁₄Si₇Al₅", "nominal_atomic_percent": {"Al": 5.0, "B": 14.0, "Co": 74.0, "Si": 7.0}, "how_its_cells_were_made": "The learned potential PET-OMat-S 1.0 cooled 4 melts of about 100 atoms (starting temperature 2300 to 2500 K) at 65 to 68 K/ps, with its pressure corrected to DFT's, to 45% of their starting temperature, and then to 300 K in a few ps. VASP, in r²SCAN at one k-point, with collinear spin from a ferromagnetic start, then relaxed each glass's atoms and volume at 0 K. So fast a quench leaves more disorder than a real glass has, and the composition may really crystallise or unmix.", "cell": "Number 4 of 4. One cell's values scatter about the glass's.", "atoms_in_the_cell": {"Al": 5, "B": 14, "Co": 75, "Si": 7}, "structure": {"method": "A learned potential's quench, relaxed in r²SCAN by VASP.", "cubic_cell_side_angstrom": 10.132, "positions_angstrom": {"Al": [[4.29, 6.36, 3.74], [8.38, 0.65, 5.64], [7.93, 4.43, 4.22], [6.98, 1.81, 3.14], [5.35, 0.63, 5.82]], "B": [[2.88, 6.04, 7.5], [7.16, 6.15, 6.14], [3.66, 1.96, 2.07], [9.12, 2.08, 8.13], [0.96, 3.87, 9.86], [1.34, 0.98, 0.17], [3.58, 2.78, 8.32], [4.87, 3.08, 5.67], [1.55, 5.07, 4.59], [1.83, 0.45, 7.23], [0.45, 3.67, 1.41], [3.75, 5.37, 0.12], [7.11, 5.19, 9.29], [6.24, 2.15, 9.49]], "Co": [[4.9, 2.76, 3.61], [0.09, 4.67, 3.15], [8.71, 3.08, 2.03], [6.72, 2.55, 5.47], [6.06, 8.07, 10.12], [8.87, 0.36, 2.77], [10.1, 8.05, 8.97], [5.87, 5.84, 0.58], [0.58, 1.88, 2.48], [6.62, 9.9, 1.64], [4.72, 0.36, 3.33], [0.43, 1.75, 6.53], [8.32, 8.2, 2.05], [4.21, 4.11, 1.63], [1.84, 5.22, 1.02], [7.85, 1.34, 0.43], [8.0, 5.73, 2.01], [8.68, 5.45, 7.8], [7.71, 3.29, 8.86], [8.93, 7.15, 6.15], [5.74, 4.84, 5.07], [0.55, 8.74, 2.84], [5.73, 0.24, 9.51], [9.18, 2.42, 4.31], [2.78, 6.42, 5.5], [4.37, 9.34, 1.39], [3.09, 8.55, 3.3], [2.83, 1.6, 3.99], [2.79, 9.94, 5.51], [6.97, 7.09, 8.05], [1.81, 4.34, 6.59], [1.79, 1.99, 8.57], [6.46, 4.68, 7.34], [0.5, 9.19, 6.72], [10.08, 9.79, 0.81], [5.41, 8.86, 7.7], [8.01, 9.2, 9.82], [3.04, 8.2, 7.21], [5.08, 3.9, 9.34], [9.12, 4.59, 0.22], [6.81, 3.69, 0.94], [3.03, 2.23, 6.34], [7.15, 6.84, 4.26], [9.04, 8.75, 4.54], [2.63, 4.45, 8.91], [0.1, 6.89, 1.18], [3.55, 1.0, 10.1], [2.32, 6.96, 9.35], [0.13, 3.75, 8.09], [8.21, 6.8, 10.02], [6.92, 8.65, 5.99], [9.81, 0.36, 8.62], [1.82, 9.55, 9.03], [5.39, 2.32, 7.6], [5.42, 1.87, 1.22], [5.96, 5.02, 2.8], [7.38, 0.92, 7.84], [3.79, 0.5, 7.84], [9.89, 4.93, 5.69], [0.95, 6.72, 7.1], [9.93, 2.25, 10.13], [8.51, 3.22, 6.56], [4.58, 6.35, 8.64], [3.77, 6.91, 1.34], [5.84, 7.6, 2.34], [5.15, 6.75, 6.35], [3.9, 8.68, 9.43], [4.75, 8.54, 4.93], [2.29, 0.34, 1.94], [2.23, 2.73, 0.79], [4.14, 4.46, 7.0], [0.65, 0.45, 4.45], [3.4, 4.16, 4.69], [1.81, 6.51, 3.11], [1.18, 3.0, 4.74]], "Si": [[1.99, 8.3, 1.07], [9.48, 6.73, 3.59], [1.31, 8.07, 4.97], [2.22, 3.8, 2.8], [0.43, 5.82, 9.16], [6.86, 9.18, 3.78], [8.44, 8.96, 7.59]]}}, "density": {"method": "The volume that VASP's r²SCAN gave after the learned potential's quench.", "known_error": "Against 31 measured amorphous metals it was 3% high on average, and its root-mean-square error in a change was 9%.", "g_per_cm3": 7.83}}